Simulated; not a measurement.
{"formula": "TlMgIn2Br5", "space_group": "Cmc2_1", "property": "orbital make-up of the electronic states", "method": {"name": "r²SCAN+rVV10, with Löwdin's projections of the states", "program": "our DFT code", "known_error": "In our tests on 61 crystals, our DFT code and VASP agreed within 0.05 eV on a centre and 1 point on a share nine times in ten, but another choice of orbitals often changes a share by 10 to 60% of itself, and typically moves a centre by 0.1 eV, or by 0.3 for an early metal's d and 0.7 for a metal's p."}, "notes": ["Our DFT code projects the states on free atoms' orbitals, made orthogonal by Löwdin's method, and our own script averages over energy, so counts and shares are approximate.", "A shell's centre is the mean energy of the middle 80% of its filled states, over all its element's atoms, and its marks are the means around their 10% and 90% points. Its count includes its share of the bonds, so a formally empty shell has one too.", "Energies are from the valence-band top, and states are counted down to −17 eV. A shell may have gaps between its marks, so its centre is a mean and needn't be a level. Weight in a distant band can pull a mark far out, and the centre too.", "The shares of the highest filled and the lowest empty state are means over any states that are degenerate with them. Those within 0.3 eV can differ, since a flatter band nearby can outweigh that state.", "The rest of the states lies in shells that aren't named, such as most elements' outer s, or in no orbital, as between the atoms. Most metals' empty p shells aren't projected on, so their neighbours' counts and shares take in part of that weight.", "These states are calculated without spin–orbit coupling, which would split Br 4p, In 5p and Tl 6p.", "The remaining notes are on the crystal's structure and ground state.", "Without spin–orbit coupling, the gap in r²SCAN+rVV10 of a halide of Tl or Pb is typically about 10% too narrow.", "With spin–orbit coupling a gap in r²SCAN+rVV10 is usually too narrow, so it needn't be nearer the real one than the gap without."], "caution": "The crystal's structure or ground state is in some doubt; see the notes after the results.", "structure": {"cell": {"a": 3.931, "b": 19.591, "c": 15.526}, "sites": [["Tl", "4a", 0, 0.0827, 0], ["Mg", "4a", 0, 0.2208, 0.4401], ["In", "4a", 0, 0.3819, 0.1641], ["In", "4a", 0, 0.4682, 0.8509], ["Br", "4a", 0, -0.0234, 0.7079], ["Br", "4a", 0, 0.0979, 0.5119], ["Br", "4a", 0, 0.2414, 0.0529], ["Br", "4a", 0, 0.3185, 0.8306], ["Br", "4a", 0, 0.3432, 0.3742]], "relaxed_in": "r²SCAN+rVV10", "starting_structure": "a calculated one from the Alexandria database"}, "values": {"filled_shells": {"Tl 6s": {"electrons_per_atom": 1.9, "centre_eV": -4.38, "lower_mark_eV": -5.8, "upper_mark_eV": -1.3}, "Tl 6p": {"electrons_per_atom": 0.9, "centre_eV": null, "lower_mark_eV": null, "upper_mark_eV": -0.8}, "In 5s": {"electrons_per_atom": 1.8, "centre_eV": -2.52, "lower_mark_eV": -5.0, "upper_mark_eV": -0.2}, "In 5p": {"electrons_per_atom": 1.0, "centre_eV": null, "lower_mark_eV": null, "upper_mark_eV": -0.9}, "Br 4p": {"electrons_per_atom": 5.5, "centre_eV": -2.48, "lower_mark_eV": -4.2, "upper_mark_eV": -1.2}}, "shares_within_0.3_eV_of_the_valence_band_top_percent": {"Br 4p": 48, "In 5s": 38, "In 5p": 7, "Tl 6p": 3, "Tl 6s": 3, "the rest": 2}, "shares_within_0.3_eV_of_the_conduction_band_bottom_percent": {"Tl 6p": 42, "In 5p": 35, "Br 4p": 13, "In 5s": 3, "Tl 6s": 1, "the rest": 7}, "shares_of_the_highest_filled_state_percent": {"Br 4p": 49, "In 5s": 37, "In 5p": 6, "Tl 6s": 3, "Tl 6p": 3, "the rest": 1}, "shares_of_the_lowest_empty_state_percent": {"Tl 6p": 61, "In 5p": 14, "Br 4p": 13, "In 5s": 5, "the rest": 6}}, "ground_state": {"method": "r²SCAN+rVV10", "program": "our DFT code", "energy_above_hull_meV_per_atom": 82, "magnetic_order": "none"}, "notes_on_the_results": {"notes": ["Part of Tl 6p lies far down, among the s bands, which pull its lower mark down to −14.6 eV, and can pull its centre too, which comes out at −4.10 eV, so neither is given as a value.", "Part of In 5p lies far down, among the s bands, which pull its lower mark down to −14.7 eV, and can pull its centre too, which comes out at −4.46 eV, so neither is given as a value.", "The remaining notes are on the crystal's structure and ground state.", "The crystal's relaxation moved far from the starting structure."]}, "run_times": {"this_property": ["Our DFT code, r²SCAN+rVV10 single point with density of states (18 atoms, 147 k-points, 900-point k-mesh for the density of states): 3.1 min on 16 vCPUs (Intel Xeon)."]}}